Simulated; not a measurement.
{"formula": "Ba8BiAs3I4", "space_group": "R-3m", "property": "electric field gradients and quadrupole couplings", "method": {"name": "r²SCAN+rVV10", "program": "dft", "known_error": "In our tests on 74 crystals, 83 quadrupole couplings of various elements lay typically 10% from the measured ones, and within 25% four times in five, though small ones can be far off."}, "notes": ["The gradients are for atoms at rest. Vzz is the tensor's principal value of largest size. A coupling is the size of eQVzz/h, for the isotope's tabulated quadrupole moment Q (Stone, IAEA, INDC(NDS)-0833, 2021, and for Bi arXiv:2503.19488). A site's number counts its element's sites in the structure's order. The gradients are calculated with harder PAW data than usual, which can change the gradients at elements other than Bi by about a tenth.", "Spin–orbit coupling is left out, which can move the gradients at and beside Bi and I. In our tests it moved some heavy elements' by next to nothing, and Bi's in Bi₂Se₃ by over half.", "The remaining notes are on the crystal's structure and ground state.", "The ground state's two gaps alone don't show whether spin–orbit coupling has inverted the bands.", "Without spin–orbit coupling, the gap in r²SCAN+rVV10 of a compound of Pb, Bi or Po can be far wider than the real one, as it is in PbTe and Bi₂Te₃.", "With spin–orbit coupling a gap in r²SCAN+rVV10 is usually too narrow, unless the bands are inverted, so it needn't be nearer the real one than the gap without."], "caution": "Some of these results are doubtful; see the notes after them.", "structure": {"cell": {"a": 9.77, "c": 24.684}, "sites": [["Ba", "6c", 0, 0, 0.2647], ["Ba", "18h", 0.161, 0.839, 0.5966], ["Bi", "3a", 0, 0, 0], ["As", "9e", 0.5, 0, 0], ["I", "3b", 0, 0, 0.5], ["I", "9d", 0.5, 0, 0.5]], "relaxed_in": "r²SCAN+rVV10", "starting_structure": "a calculated one from the Alexandria database"}, "values": {"sites": {"Ba1": {"Vzz_1e21_V_per_m2": 3.89, "asymmetry": 0.0, "isotope": "137Ba", "quadrupole_coupling_size_MHz": 22.2, "highest_NQR_line_MHz": 11.1}, "Ba2": {"Vzz_1e21_V_per_m2": 3.4, "asymmetry": 0.46, "isotope": "137Ba", "quadrupole_coupling_size_MHz": 19.4, "highest_NQR_line_MHz": 10.0}, "Bi": {"Vzz_1e21_V_per_m2": 12.1, "asymmetry": 0.0, "Vzz_axis": "along c", "isotope": "209Bi", "quadrupole_coupling_size_MHz": 123, "highest_NQR_line_MHz": 20.5}, "As": {"Vzz_1e21_V_per_m2": 2.96, "asymmetry": 0.48, "isotope": "75As", "quadrupole_coupling_size_MHz": 22.3, "highest_NQR_line_MHz": 11.6}, "I1": {"Vzz_1e21_V_per_m2": 0.1, "asymmetry": 0.0, "isotope": "127I", "quadrupole_coupling_size_MHz": 1.67, "highest_NQR_line_MHz": 0.5}, "I2": {"Vzz_1e21_V_per_m2": -2.48, "asymmetry": 0.92, "isotope": "127I", "quadrupole_coupling_size_MHz": 41.2, "highest_NQR_line_MHz": 11.0}}}, "ground_state": {"method": "r²SCAN+rVV10", "program": "dft", "energy_above_hull_meV_per_atom": 9, "magnetic_order": "none"}, "notes_on_the_results": {"notes": ["By Löwdin's projections, Bi's p orbital along the axis of Vzz holds 1.34 electrons, and the two across it 1.32 each on average. These counts move charge from anions to cations, so they compare only between sites with like neighbours, and to about 0.03 electron. In our tests an imbalance of under 0.2 electron followed the gradient poorly.", "Where the asymmetry is near 1, Vzz's sign and axis say little."]}, "run_times": {"this_property": ["r²SCAN+rVV10 single point with electric field gradients (16 atoms, 4×4×4 k-mesh, 800 eV cutoff): 70 s on 16 vCPUs (Intel Xeon).", "r²SCAN+rVV10 single point (16 atoms, 4×4×4 k-mesh): 74 s on 4 vCPUs (Intel Xeon).", "Together these used 24 vCPU-minutes."]}}